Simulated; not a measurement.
{"formula": "Li(H2Se)(SeH)", "space_group": "C2/m", "property": "effective masses", "method": {"name": "r²SCAN+rVV10 without spin–orbit coupling or phonons, as the bare bands' conductivity masses, averaged over each edge's carriers at 300 K", "program": "The DFT code and BoltzTraP2 26.3.1", "known_error": "In our tests against HSE06 with spin–orbit coupling, r²SCAN's mean masses were 8% off for the electrons of 12 semiconductors and 13% off for the holes of nine, which were mostly too light."}, "notes": ["A carrier's mass is the harmonic mean over directions.", "The distance to the next band is the least at one k-point, among the states within 0.1 eV of the edge.", "Coordinates of k are in the reciprocal axes of the conventional cell.", "The remaining notes are on the crystal's structure and ground state.", "The gap in r²SCAN+rVV10 is typically 20 to 30% too narrow, by our tests."], "caution": "Some of these results are doubtful; see the notes after them.", "structure": {"cell": {"a": 9.843, "b": 11.05, "c": 4.474, "beta": 109.57}, "sites": [["Li", "4g", 0, 0.1377, 0], ["H", "4i", 0.2627, 0, 0.8948], ["H", "8j", 0.1169, 0.3451, 0.6082], ["Se", "4h", 0, 0.2505, 0.5], ["Se", "4i", 0.2217, 0, 0.1816]], "relaxed_in": "r²SCAN+rVV10", "starting_structure": "a calculated one, made by putting other elements into a structure from the Materials Project or the Crystallography Open Database and relaxing it with the learned potential PET-OMat"}, "values": {"electron_mass_mₑ": 0.47, "electron_masses_by_direction_mₑ": {"at 8° from the normal to the ab plane": 0.34, "along b": 0.53, "at 8° from a": 0.64}, "electron_density_of_states_mass_mₑ": 0.45, "effective_density_of_conduction_states_at_300_K_per_cm3": 7.6e+18, "conduction_bottom_at": "Γ", "distance_to_the_next_conduction_band_eV": 0.31, "hole_mass_mₑ": 1.3, "hole_masses_by_direction_mₑ": {"along b": 0.9, "at 16° from the normal to the bc plane": 0.93, "at 16° from c": 13}, "hole_density_of_states_mass_mₑ": 5.9, "effective_density_of_valence_states_at_300_K_per_cm3": 3.6e+20, "valence_top_at": "zone-boundary point k = (0.5, 0.5, 0)", "distance_to_the_next_valence_band_eV": 0.0}, "ground_state": {"method": "r²SCAN+rVV10", "program": "dft", "energy_above_hull_meV_per_atom": 39, "magnetic_order": "none"}, "notes_on_the_results": {"notes": ["With spin–orbit coupling the valence top is at Γ, so the holes' masses may differ from these."]}, "run_times": {"this_property": ["r²SCAN+rVV10 single point with band energies, 5 runs (12 atoms, 45 k-points): from 8 s (bands at 84 k-points) to 18 s (bands at 320 k-points) on 16 vCPUs (Intel Xeon), summing to 56 s.", "BoltzTraP2, band interpolation and Boltzmann transport (12 atoms, 5 bands, 607 irreducible k-points): 5 s on 4 vCPUs (Intel Xeon).", "Together these used 15 vCPU-minutes."]}}